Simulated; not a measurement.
{"formula": "Sb4Te3Se3", "space_group": "Cm", "property": "Raman spectrum", "method": {"name": "harmonic modes at Γ, from force constants by displacements in r²SCAN+rVV10, and Born charges and Raman tensors by perturbation theory in r²SCAN, with Placzek's formula for a powder's areas at 532 nm and 300 K, off resonance", "program": "The DFT code, with our own scripts for the modes, their symmetries and their areas", "known_error": "In our tests on 40 insulators, half of 110 measured Raman lines were met within 1.4%, and nine in ten within 7%."}, "notes": ["Strongest means of largest area. Widths aren't calculated, and a narrow line may stand taller.", "Only a few kinds of bond are examined in naming a mode's motion, so it may also stretch others.", "Polar modes are given at their transverse frequencies, with only the Raman area that is scattered within about 15 cm⁻¹ of those. Their longitudinal and oblique waves scatter at other frequencies, and are left out of the lines, the total and the shares.", "Stability away from Γ wasn't calculated.", "The remaining notes are on the crystal's structure and ground state.", "Without spin–orbit coupling, a narrow gap in r²SCAN+rVV10 of a compound of Sb, Te, Hg or Tl can be too wide as well as too narrow.", "With spin–orbit coupling a gap in r²SCAN+rVV10 is usually too narrow, so it needn't be nearer the real one than the gap without."], "caution": "Some of these results are doubtful; see the notes after them.", "values": {"lines_allowed_by_symmetry": 27, "strongest_line_cm-1": null, "strongest_line_percent_of_area": null, "strongest_line_efficiency_1e-9_per_cm_per_sr": null, "total_efficiency_1e-9_per_cm_per_sr": null, "lines": [{"frequency_cm-1": 42, "symmetry": "A″", "area_percent_of_strongest": null, "kinetic_energy_and_motion": "Sb 78%, Te 20%"}, {"frequency_cm-1": 42, "symmetry": "A′", "area_percent_of_strongest": null, "kinetic_energy_and_motion": "Sb 78%, Te 18%"}, {"frequency_cm-1": 45, "symmetry": "A′", "area_percent_of_strongest": null, "kinetic_energy_and_motion": "Sb 64%, Te 30%"}, {"frequency_cm-1": 50, "symmetry": "A″", "area_percent_of_strongest": null, "kinetic_energy_and_motion": "Sb 69%, Te 25%"}, {"frequency_cm-1": 60, "symmetry": "A″", "area_percent_of_strongest": null, "kinetic_energy_and_motion": "Te 40%, Sb 38%, Se 23%"}, {"frequency_cm-1": 62, "symmetry": "A′", "area_percent_of_strongest": null, "kinetic_energy_and_motion": "Sb 73%, Te 23%"}, {"frequency_cm-1": 70, "symmetry": "A″", "area_percent_of_strongest": null, "kinetic_energy_and_motion": "Se 49%, Sb 33%, Te 18%"}, {"frequency_cm-1": 71, "symmetry": "A′", "area_percent_of_strongest": null, "kinetic_energy_and_motion": "Sb 47%, Te 32%, Se 20%; stretches Sb–Se"}, {"frequency_cm-1": 73, "symmetry": "A′", "area_percent_of_strongest": null, "kinetic_energy_and_motion": "Se 37%, Sb 35%, Te 28%"}, {"frequency_cm-1": 75, "symmetry": "A′", "area_percent_of_strongest": null, "kinetic_energy_and_motion": "Te 46%, Sb 42%"}, {"frequency_cm-1": 81, "symmetry": "A″", "area_percent_of_strongest": null, "kinetic_energy_and_motion": "Sb 56%, Te 23%, Se 21%; stretches Sb–Se"}, {"frequency_cm-1": 83, "symmetry": "A′", "area_percent_of_strongest": null, "kinetic_energy_and_motion": "Te 64%, Se 26%"}, {"frequency_cm-1": 90, "symmetry": "A′", "area_percent_of_strongest": null, "kinetic_energy_and_motion": "Se 44%, Te 32%, Sb 24%"}, {"frequency_cm-1": 110, "symmetry": "A″", "area_percent_of_strongest": null, "kinetic_energy_and_motion": "Te 49%, Sb 41%"}, {"frequency_cm-1": 113, "symmetry": "A′", "area_percent_of_strongest": null, "kinetic_energy_and_motion": "Te 46%, Sb 32%, Se 23%"}, {"frequency_cm-1": 117, "symmetry": "A′", "area_percent_of_strongest": null, "kinetic_energy_and_motion": "Se 59%, Sb 24%, Te 18%; stretches Sb–Se"}, {"frequency_cm-1": 120, "symmetry": "A″", "area_percent_of_strongest": null, "kinetic_energy_and_motion": "Te 46%, Se 28%, Sb 26%"}, {"frequency_cm-1": 121, "symmetry": "A′", "area_percent_of_strongest": null, "kinetic_energy_and_motion": "Te 48%, Se 28%, Sb 24%"}, {"frequency_cm-1": 122, "symmetry": "A″", "area_percent_of_strongest": null, "kinetic_energy_and_motion": "Se 53%, Te 36%"}, {"frequency_cm-1": 125, "symmetry": "A′", "area_percent_of_strongest": null, "kinetic_energy_and_motion": "Se 61%, Te 30%"}, {"frequency_cm-1": 129, "symmetry": "A″", "area_percent_of_strongest": null, "kinetic_energy_and_motion": "Se 86%; stretches Sb–Se"}, {"frequency_cm-1": 139, "symmetry": "A′", "area_percent_of_strongest": null, "kinetic_energy_and_motion": "Se 83%; stretches Sb–Se"}, {"frequency_cm-1": 139, "symmetry": "A′", "area_percent_of_strongest": null, "kinetic_energy_and_motion": "Se 84%; stretches Sb–Se"}, {"frequency_cm-1": 146, "symmetry": "A′", "area_percent_of_strongest": null, "kinetic_energy_and_motion": "Sb 50%, Te 29%, Se 21%"}, {"frequency_cm-1": 171, "symmetry": "A′", "area_percent_of_strongest": null, "kinetic_energy_and_motion": "Sb 71%, Te 25%"}, {"frequency_cm-1": 173, "symmetry": "A′", "area_percent_of_strongest": null, "kinetic_energy_and_motion": "Sb 56%, Se 24%, Te 20%; stretches Sb–Se"}, {"frequency_cm-1": 190, "symmetry": "A′", "area_percent_of_strongest": null, "kinetic_energy_and_motion": "Sb 58%, Te 23%, Se 19%"}], "optical_modes_by_where_symmetry_allows_them": {"Raman and infrared": "18A′ + 9A″"}, "mean_electronic_permittivity": null}, "structure": {"cell": {"a": 20.249, "b": 4.159, "c": 7.199, "beta": 96.97}, "sites": [["Sb", "2a", 0, 0, 0], ["Sb", "2a", 0.18, 0, 0.3885], ["Sb", "2a", 0.4971, 0, 0.4998], ["Sb", "2a", 0.6774, 0, 0.8991], ["Te", "2a", 0.4119, 0, 0.807], ["Te", "2a", 0.7654, 0, 0.5897], ["Te", "2a", 0.9111, 0, 0.3008], ["Se", "2a", 0.0897, 0, 0.6987], ["Se", "2a", 0.253, 0, 0.088], ["Se", "2a", 0.5885, 0, 0.1969]], "relaxed_in": "r²SCAN+rVV10", "starting_structure": "a calculated one from the Materials Project"}, "ground_state": {"method": "r²SCAN+rVV10", "program": "dft", "energy_above_hull_meV_per_atom": 3, "magnetic_order": "none"}, "notes_on_the_results": {"notes": ["In r²SCAN+rVV10 the crystal has almost no gap, so any laser would be in resonance.", "In r²SCAN+rVV10 the least direct gap is only 0.23 eV, under our limit of 0.3 eV, below which the response to a field may not be converged.", "The response to a field didn't converge with the k-points.", "The DFT code puts the error of ε∞ at 2.7.", "In r²SCAN+rVV10 the least direct gap is only 0.23 eV, under our limit of 0.7 eV, below which a response of third order depends strongly on the gap, and may not be converged. So the lines' areas, the permittivity and any longitudinal frequency are unsettled, and nothing that rests on them counts as a value.", "Its lines under 50 cm⁻¹ aren't counted among the strongest, in the shares or in the efficiencies. They lie close to the laser's own line, and their areas go nearly as the inverse square of an unsure frequency. As calculated, and in percent of the strongest line above 50 cm⁻¹, those areas are 21 at 42, 7 at 42, 26 at 45 and 3 at 50 cm⁻¹.", "By the unsettled areas, the line of largest area above 50 cm⁻¹, at 120 cm⁻¹ and of symmetry A″, has an efficiency of 325909 × 10⁻⁹ per cm and steradian, and 17% of the area of all the transverse lines above 50 cm⁻¹. Together, they have 1955153 × 10⁻⁹ per cm and steradian.", "The line at 121 cm⁻¹ is 96% as strong as the strongest, so a small error could make them change places.", "A spectrum might not resolve the strongest and the line at 121.4 cm⁻¹. As one line, they would have an efficiency of 639759 × 10⁻⁹ per cm and steradian, but only vibrations that symmetry makes equal count as one line here.", "In the vibration at 120 cm⁻¹, with the largest move of an atom taken as 0.1 Å, the first-order changes of length include −0.09 to +0.09 Å for Sb–Se (2.76 to 3.05 Å long, and changing most at 2.99) and −0.11 to +0.11 Å for Sb–Te (2.97 to 3.02 Å long, and changing most at 2.97).", "For the three strongest lines above 50 cm⁻¹ by the unsettled areas, the sites with at least 15% of the kinetic energy are: Te2 (23%), Te3 (19%) and Se1 (17%) in the A″ line at 120 cm⁻¹; Te3 (37%) and Se1 (20%) in the A′ line at 121 cm⁻¹; Te3 (24%), Te2 (20%), Sb4 (18%) and Sb1 (18%) in the A′ line at 75 cm⁻¹. An element's sites are numbered in the structure's order.", "With a least direct gap of only 0.23 eV in r²SCAN+rVV10, the Raman strengths are rough, and in our test a gap of 1.2 eV gave ZnO the wrong strongest line. They grow fast as a gap narrows, so any error in the gap shows in them, and a laser of 2.33 eV that is near the real gap, or above it, gives other strengths, by resonance.", "Spin–orbit coupling, which this spectrum leaves out, closes the crystal's calculated gap, and if it closes the real one these values don't hold."]}, "run_times": {"this_property": ["r²SCAN+rVV10 finite-difference Γ-point phonons with their ground state (10 atoms, 144 k-points): 8.4 min on 16 vCPUs (Intel Xeon).", "r²SCAN+rVV10 finite-difference Γ-point phonons with their ground state (10 atoms, 540 k-points): 13 min on 16 vCPUs (AMD EPYC).", "r²SCAN DFPT permittivity and Born charges with their ground state (10 atoms, 144 k-points, 720-point k-mesh for the field's response in a reduced basis): 7.9 min on 16 vCPUs (AMD EPYC).", "r²SCAN DFPT permittivity and Born charges with their ground state (10 atoms, 540 k-points, 4,480-point k-mesh for the field's response in a reduced basis): 22 min on one H100 GPU.", "r²SCAN DFPT Raman tensors and χ⁽²⁾ with their ground state (10 atoms, 36 k-points, 288-point k-mesh for the density and further k-points of its own for the field's response): 99 min on 16 vCPUs (AMD EPYC).", "Together these used 34 vCPU-hours and 22 min of an H100."]}}